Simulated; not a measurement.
{"formula": "CuHg(SeO3)2", "space_group": "P2_1/c", "property": "relaxed structure and ground state", "method": {"name": "PBE0", "program": "dft", "in_general": "The crystal is relaxed with density functional theory in a plane-wave PAW code, using PBE0, a hybrid functional with a quarter of exact exchange, with spin. DFT starts from a learned potential's guess (PET-MAD or PET-OMat) where that lies near the starting structure, and from the starting structure too where the guess goes far. A few collinear magnetic orders are tried wherever a moment survives, and the relaxation keeps the starting symmetry unless such an order lowers it. All this is at 0 K, for perfectly ordered crystals, without zero-point energy, spin–orbit coupling, a Hubbard U or long-range dispersion forces. Here r²SCAN relaxes each crystal first and searches its magnetic orders. PBE0 then relaxes it again on a coarser k-mesh, and its energy is corrected to the usual mesh by the change that r²SCAN shows between the two. In HSE06, where we tested it, that leaves an error of about 2 meV per atom in an insulator, and up to 20 in a metal. Where both functionals give a crystal no moments and a gap of over 0.15 eV, and r²SCAN shows that the coarser mesh displaces its structure, that is corrected in the same way."}, "structure": {"cell": {"a": 7.566, "b": 10.758, "c": 7.567, "beta": 95.41}, "sites": [["Cu", "4e", 0.1854, 0.0875, 0.4837], ["Hg", "4e", 0.2388, 0.0559, 0.0103], ["Se", "4e", 0.0636, 0.7159, 0.7407], ["Se", "4e", 0.4499, 0.6016, 0.1878], ["O", "4e", 0.0336, 0.6249, 0.9171], ["O", "4e", 0.0422, 0.6108, 0.5703], ["O", "4e", 0.1356, 0.2119, 0.2938], ["O", "4e", 0.2948, 0.0122, 0.7035], ["O", "4e", 0.3655, 0.0177, 0.3459], ["O", "4e", 0.4979, 0.6308, 0.4071]], "relaxed_in": "PBE0", "starting_structure": "a measured one from the Crystallography Open Database", "before_relaxation": {"space_group": "P2_1/c", "cell": {"a": 7.583, "b": 10.367, "c": 7.413, "beta": 95.01}, "sites": [["Cu", "4e", 0.1831, 0.082, 0.4806], ["Hg", "4e", 0.2398, 0.055, 0.0091], ["Se", "4e", 0.0682, 0.7185, 0.7444], ["Se", "4e", 0.4515, 0.6086, 0.1905], ["O", "4e", 0.0391, 0.6163, 0.9184], ["O", "4e", 0.0493, 0.6152, 0.5646], ["O", "4e", 0.1355, 0.2121, 0.2869], ["O", "4e", 0.293, 0.0078, 0.7077], ["O", "4e", 0.3685, 0.0153, 0.3411], ["O", "4e", 0.4971, 0.6423, 0.4134]]}}, "values": {"volume_Å3_per_atom": 15.33, "density_g_per_cm3": 5.61, "formation_energy_eV_per_atom": -0.702, "band_gap_eV": 4.62, "least_direct_gap_eV": 4.62, "magnetic_order": "antiferromagnetic", "net_spin_moment_μB_per_formula_unit": 0.0, "largest_atomic_spin_moment_μB": 0.76}, "measured": ["Measured at an unlisted temperature: a = 7.583 Å, b = 10.367 Å, c = 7.413 Å and β = 95.01° (Cao et al., Dalton Transactions, 2015; COD 7035128). The relaxed volume is 5.6% larger. In the measured cell, the relaxed fractional coordinates put every atom within 0.13 Å of its measured place."], "notes_on_the_results": {"notes": ["Relaxed CuHg(SeO₃)₂: space group P2_1/c, 40 atoms in the primitive cell, 15.33 Å³ per atom, 5.61 g/cm³", "Neighbours: Cu has 5 O (4 at 1.93 to 1.97 and 1 at 2.59 Å). Hg has 5 O at 2.19 to 2.66 Å [2 more O at 2.89 to 2.96 Å]. Se1 and Se2 have 3 O at 1.69 to 1.71 Å [SeO₃ trigonal pyramid]. O1 has 1 Se at 1.69 Å and 2 Cu at 1.93 and 2.59 Å. O2 has 1 Se at 1.71 Å and 2 Hg at 2.24 and 2.40 Å. O3 has 1 Se at 1.69 Å and 1 Cu at 1.97 Å (Se–O–Cu 122°). O4 and O5 have 1 Se at 1.70 to 1.71 Å, 1 Cu at 1.94 to 1.96 Å (Se–O–Cu 118 to 120°) and 1 Hg at 2.44 to 2.66 Å. O6 has 1 Se at 1.69 Å and 1 Hg at 2.19 Å (Se–O–Hg 108°). The shortest Cu–Cu distance is 3.41 Å, Cu–Hg 3.66 Å and Hg–Hg 3.80 Å.", "Formation energy: −0.702 eV per atom, from fcc Cu (space group Fm-3m), bcc Hg (space group Im-3m; PBE0 puts this form 18 meV per atom lower than α-Hg), trigonal Se (space group P3_121) and O₂ molecules.", "Magnetism: undecided, since PBE0 can't rank its best parallel and opposed orders. The results here are for the one that is antiferromagnetic, with no net moment. Spins are parallel out to 3.41 Å, and opposed in all of the Cu–Cu pairs at 5.10 Å and in none at 5.15 Å. The spins form (100) layers 2.8 to 4.7 Å apart, two up and two down. The moments within atomic spheres, whose radii are about 0.4 of each atom's shortest bond and so grow with it, are Cu ±0.76, O1 ±0.05, O3 ±0.05, O4 ±0.04, O5 ±0.05 μB. r²SCAN searched the magnetic orders from 14 collinear starts, and its best with opposed spins was then relaxed in PBE0, as were parallel spins. In PBE0 it lies 0.9 meV per Cu below them, which is too little to rank them. The order that can't be ranked against this one has a net moment. In r²SCAN itself, the best order with opposed spins lies 1.9 meV per Cu below parallel spins.", "r²SCAN had relaxed the crystal to 14.83 Å³ per atom.", "Band gap (PBE0): 4.62 eV, direct. That is in the zone of the magnetic cell, which is twice as large as the crystal's primitive cell and folds its bands. On this structure r²SCAN's gap is 1.73 eV, and direct."]}, "run_times": {"this_calculation": ["The learned potential PET-MAD, first guess at the structure, which DFT may not use (40 atoms): 31 s on 4 vCPUs (AMD EPYC).", "r²SCAN single point, 21 runs (spin-polarised): from 8 s (40 atoms, 12 k-points, light settings) to 1.9 min (80 atoms, 6 k-points, light settings) on 16 vCPUs, summing to 15 min.", "r²SCAN single point, 2 runs (40 atoms): 27 s (12 k-points, light settings) and 41 s (4 k-points, spin-polarised) on 4 vCPUs (Intel Xeon).", "r²SCAN relaxation (40 atoms, 16 k-points, spin-polarised, 9 steps): 29 s on 16 vCPUs (AMD EPYC).", "PBE0 single point (80 atoms, 2 k-points, spin-polarised): 52 s on 32 vCPUs (Intel Xeon).", "PBE0 single point (40 atoms, 4 k-points, spin-polarised): 50 s on 16 vCPUs (Intel Xeon).", "PBEsol+U single point, 2 runs (80 atoms, 4 k-points, spin-polarised): 16 to 24 s each on 16 vCPUs (AMD EPYC).", "PBEsol+U single point, 2 runs (40 atoms, 4 k-points, spin-polarised): 17 to 39 s each on 4 vCPUs (AMD EPYC).", "PBEsol+U search for the lowest filling of the orbitals (80 atoms, 4 k-points, spin-polarised, light settings): 1.7 min on 16 vCPUs (Intel Xeon).", "PBEsol+U search for the lowest filling of the orbitals (40 atoms, 4 k-points, spin-polarised, light settings): 3.2 min on 4 vCPUs (AMD EPYC).", "PBE0 single point (80 atoms, 2 k-points, spin-polarised): 12 min on 32 vCPUs (AMD EPYC).", "PBE0 single point (40 atoms, 4 k-points, spin-polarised): 8.3 min on 16 vCPUs (Intel Xeon).", "PBE0 relaxation (80 atoms, 2 k-points, spin-polarised, 8 steps): 2.5 min on 32 vCPUs (AMD EPYC).", "PBE0 relaxation (40 atoms, 4 k-points, spin-polarised, 7 steps): 2.1 min on 16 vCPUs (AMD EPYC).", "r²SCAN single point with band energies, 2 runs (80 atoms, 36 k-points, spin-polarised): 1.9 min (bands at 5 k-points) and 2.6 min (bands at 34 k-points) on 16 vCPUs.", "PBE0 single point with band energies (80 atoms, 4 k-points, bands at 1 k-point, spin-polarised): 3.4 min on 32 vCPUs (Intel Xeon).", "Together these used 19 vCPU-hours."]}}